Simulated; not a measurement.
{"title": "Selective deposition: binding and first reactions of benzotriazole on bare TiN(100)", "notation": "A star marks what is bound to the surface.", "series": [{"series": "Selective deposition: benzotriazole on each surface", "what_changes": "the surface"}, {"series": "Selective deposition: each inhibitor on bare TiN(100)", "what_changes": "the inhibitor"}], "method": {"slab": "The slab was cut from the bulk crystal, with 4 atomic layers. The lowest 2 are held at the bulk's places. For this record DFT relaxed all but the 52 held atoms of the slab's 104 (Ti₅₂N₅₂), in a periodic cell of 10.77 by 10.77 Å at 90° (1.16 nm²) that is 27.5 Å high.", "dft": "Plane-wave PAW DFT, with a cutoff of 510 eV (around which the plane waves fade out), a 3×3 mesh of k-points centred on Γ, Gaussian smearing of 0.2 eV and a dipole correction. Each gas is one molecule in a box, at the same cutoff. Structures were converged on r²SCAN+rVV10's own forces, to 0.03 eV/Å unless a doubt says otherwise, by our optimiser, in which a learned potential only chooses the next point. Each energy is then a single point with a search for lower electronic states, magnetic ones included. The values in optB88-vdW, rev-vdW-DF2 and RPBE are such single points on r²SCAN+rVV10's structures, and not those methods' own minima or saddles. RPBE has no dispersion term, so can put a state that dispersion binds, as it does a large adsorbed molecule, far too high. The values on a finer k-mesh are single points on the same structures.", "search_for_poses": "Poses of the whole molecule were proposed by the learned potential PET-MAD-S 1.6.0 and another learned potential, from 240 starts and by brief heating. DFT relaxed 6 of the lowest. The bound state is the lowest that stayed whole, of those and of the reactions' own starts, and a lower one may exist.", "search_for_reactions": "The sorts of reaction were chosen by rule, from the molecule's groups and the face's sites. Each was searched with the potential PET-MAD (PET-MAD-S 1.6, learned from r²SCAN without spin), with D3(BJ) added, from many docked starts at a few sites of each kind and from the lowest poses, by climbing from half-made bonds and by driving them. DFT followed the likeliest paths of the likeliest sorts, going by their tops and by how firmly their products are held. A product is its own path's, and a lower one may lie at another site. A saddle has a negative curvature in DFT, and was followed down on both sides. No barrier was searched for between the gas, the bound state and a path's own start. A lower path, or another reaction altogether, may exist.", "warnings": "The optimiser's points go through the program's interface for dynamics, which can warn of a trajectory's energy whenever the search jumps to an unrelated structure. A real change of electronic state at a given structure shows against its single point, and is then listed as a doubt.", "states": "All of these are r²SCAN+rVV10's, unless a key names another method. An atom's number is its place in the cell, and a bonded neighbour is any atom within about 1.3 times the sum of the covalent radii, which at a saddle can be a mere contact. Energies count from the surface before the step, with any arriving gas far away. An imaginary wavenumber is from DFT's curvature along a direction that the optimiser's model gave, so its size is a lower limit. Atoms' moments are Hirshfeld's. Where a molecule has no bound empty level, its LUMO is a state of its box. A d band's centre is taken from 10 eV below the Fermi level to 5 eV above. The dipole is the whole cell's, and is positive where its positive end is on top. Lists of vibrations hold the other atoms still, and so can give a smaller imaginary one. Positions are those of the molecule and the atoms that hold it, with the vacuum along +z."}, "known_errors": ["This method's transition states missed our check against measurements: r²SCAN+rVV10 put 18 of 19, mostly of small molecules on silicon and metals, lower against the gas than experiments do, and was off by 0.38 eV on average (76% of their mean size, or 3.7 decades in a rate at 250 °C), and rev-vdW-DF2 by 0.30 eV (59%). A second check judged r²SCAN+rVV10's mean errors by pass marks that we fixed beforehand. Its measurements are mostly of small molecules, and its desorptions mostly of weakly bound ones, near 200 K. The 55 free-energy barriers to desorption from metals were 22% off, mostly too high, which passes, but is no better than guessing one value for all (rev-vdW-DF2 was 30% off, mostly too low, and misses). Without Au and Ag r²SCAN+rVV10's error is 32%, which would miss. The 31 on bare oxides and graphite were 18% off, which passes (rev-vdW-DF2 was 29% off, and misses). The 20 prefactors of desorption were 1.5 decades off, mostly too high, which only just passes, but is no better than guessing one value for all. The 16 free-energy barriers to a first reaction on metals were 26% off, mostly too low, which misses (rev-vdW-DF2 was 26% off, mostly too low, and misses). The 14 free-energy barriers to a layer's decomposition on metals were 51% off, mostly too high, which misses, and is no better than guessing one value for all (rev-vdW-DF2 was 50% off, and misses). The worst was four times too high, in a perfect layer that left its fragments no free site, and 3 more layers gave no value. The 10 chances that a precursor reacts at a collision were 4.2 decades off, too high in 8, which misses, and is no better than guessing one value for all (rev-vdW-DF2 was 4.0 decades off, too high in 8, and misses). About half of those references are our estimates from the dose that saturates a face, whereas the calculation is for its best site. The 12 chances that H₂ or CH₄ reacts at a collision with a metal were 1.6 decades off, too high in 12, which passes (rev-vdW-DF2 was 1.0 decades off, too high in 10, and passes). The 43 full layers' densities were 27% off, which misses. On metals the outcome was right for 42 of 43 molecules that react on heating, and 18 of 27 that leave whole, which misses. Another 5 of its slowest cases hadn't ended. No rate was checked for a precursor of Mo, Ru or Hf, on a native oxide, or for any precursor on a layer.", "In r²SCAN+rVV10, 39 bound states moved by 0.02 eV on average (1% of the binding), and by 0.2 eV at most. The tops of 34 fastest reactions moved by 0.11 eV (11% of the barrier): four were lower by 0.1 to 0.5 eV, and three were higher, the worst by 0.8 and 1.2 eV. Once a slower reaction's top fell by 0.5 eV, which made it the fastest. Both searches share their potentials and their rules for sites, so they can miss the same path.", "Outside the rates, energies are electronic ones, extrapolated to no smearing, with no zero-point, thermal or entropy terms and no spin–orbit coupling. They hold for this slab and coverage, and the slab's size wasn't varied for this case.", "The face is one ideal slab, without steps, defects or impurities other than any that its description names, and it carries one such molecule in each cell.", "These are calculated steps on ideal slabs, and no forecast of whether or where a film grows, even where the methods agree. A rule that we built on such steps called 22 of 50 published cases of selective deposition rightly (44%), where always saying “no selectivity” gets 25."], "binding": {"value": {"quantity": "adsorption energy, which is negative where it binds. With its sign turned it's the barrier to desorption, if none lies in the way of adsorption", "eV": {"r²SCAN+rVV10": -1.65, "optB88-vdW": -1.53, "rev-vdW-DF2": -1.3, "RPBE": 0.22, "r²SCAN+rVV10 on a finer k-mesh": -1.63}, "agreement": "The slab's 3 methods with dispersion agree on the sign, and span 0.35 eV, or 21% of r²SCAN+rVV10's value. RPBE, without dispersion, has the opposite sign to r²SCAN+rVV10."}, "relaxed_poses_above_the_lowest_in_r²SCAN+rVV10_eV": "0.00, 0.00, 0.00, 0.00, 0.01, 0.02. These are the relaxations' own energies, before any search for a lower magnetic state.", "held_by": "3 bonds between its N and the face's Ti", "shortest_distances_Å": {"its N to the face's Ti": 2.12}, "its_most_stretched_bond": "N–N, by 10%", "states": {"the surface alone": {"bonded_neighbours_Å": {"Ti79": "N66 2.00, N104 2.12, N101 2.12, N92 2.12, N102 2.12", "Ti91": "N78 2.00, N104 2.12, N103 2.12, N101 2.12, N100 2.12"}, "bader_charges_e": {"Ti79": 1.84, "Ti91": 1.84}, "work_function_eV": 2.79, "d_band_centres_from_the_fermi_level_eV": {"Ti79": 0.6, "Ti91": 0.6}, "dipole_e_Å": -0.14}, "the free molecule": {"bonded_neighbours_Å": {"N109": "H117 1.01, C108 1.36, N110 1.36", "N110": "N111 1.29, N109 1.36", "N111": "N110 1.29, C112 1.38"}, "bader_charges_e": {"N109": -0.84, "N110": -0.05, "N111": -0.53}, "homo_lumo_gap_eV": {"r²SCAN+rVV10": 4.18}}, "the bound molecule": {"bonded_neighbours_Å": {"Ti79": "N104 2.12, N102 2.13, N92 2.13, N101 2.14, N66 2.15, N111 2.20", "Ti91": "N104 2.10, N110 2.12, N100 2.13, N78 2.14, N103 2.14, N101 2.16", "N109": "H117 1.02, C108 1.42, N110 1.49, Ti88 2.47", "N110": "N111 1.40, N109 1.49, Ti91 2.12", "N111": "C112 1.37, N110 1.40, Ti79 2.20"}, "bader_charges_e": {"Ti79": 1.93, "Ti91": 1.92, "N109": -0.84, "N110": -0.38, "N111": -0.81, "sum over the atoms from the gas": -0.96}, "work_function_eV": 3.1, "dipole_e_Å": -0.36}}, "vibrations": {"method": "r²SCAN+rVV10, harmonic, with imaginary wavenumbers written as negative", "moving_atoms": "C6H5N3", "zero_point_energy_less_the_reactants_eV": -0.02, "wavenumbers_per_cm": [3470, 3184, 3175, 3159, 3153, 1617, 1591, 1485, 1479, 1398, 1321, 1288, 1263, 1220, 1171, 1124, 1034, 984, 970, 963, 904, 885, 873, 833, 773, 742, 733, 687, 622, 566, 548, 507, 448, 431, 357, 319, 199, 159, 118, 110, 54, 45]}, "positions_Å": "N66 9.11 8.28 10.27; N78 7.46 5.80 10.26; Ti79 9.10 8.27 12.42; Ti88 4.99 7.45 12.32; Ti91 7.47 5.82 12.40; N92 11.19 8.69 12.40; N100 5.38 5.37 12.38; N101 7.01 7.92 12.14; N102 8.70 10.36 12.37; N103 7.88 3.72 12.39; N104 9.54 6.20 12.36; C105 6.96 11.02 15.98; C106 5.64 10.63 16.15; C107 5.21 9.36 15.73; C108 6.16 8.53 15.17; N109 6.00 7.25 14.57; N110 7.38 6.78 14.28; N111 8.21 7.89 14.39; C112 7.50 8.90 15.00; C113 7.91 10.18 15.41; H114 7.27 12.01 16.31; H115 4.93 11.31 16.61; H116 4.18 9.06 15.83; H117 5.56 6.56 15.17; H118 8.94 10.48 15.30"}, "reactions": [{"sort": "scission of its N–N bond", "equation": "benzotriazole → C₆H₅N₃*, with its ring open", "reacting_bonds": {"where_the_path's_search_began": "over one Ti atom", "bonds_to_break": ["N110–N109"], "pairs_that_the_search_drew_together": ["N110–Ti91", "N109–Ti91"]}, "outcome": "One saddle was found on the path.", "values": [{"quantity": "barrier, from the bound molecule to the highest saddle", "eV": {"r²SCAN+rVV10": 0.27, "optB88-vdW": 0.21, "rev-vdW-DF2": 0.26, "RPBE": 0.29, "r²SCAN+rVV10 on a finer k-mesh": 0.27}, "agreement": "The slab's 3 methods with dispersion span 0.06 eV, or 22% of r²SCAN+rVV10's value."}, {"quantity": "energy of the highest saddle, from the reactants apart", "eV": {"r²SCAN+rVV10": -1.38, "optB88-vdW": -1.32, "rev-vdW-DF2": -1.04, "RPBE": 0.51, "r²SCAN+rVV10 on a finer k-mesh": -1.35}, "agreement": "The slab's 3 methods with dispersion agree on the sign, and span 0.34 eV, or 25% of r²SCAN+rVV10's value. RPBE, without dispersion, has the opposite sign to r²SCAN+rVV10."}, {"quantity": "reaction energy with all the products on the surface, from the reactants apart", "eV": {"r²SCAN+rVV10": -2.18, "optB88-vdW": -2.0, "rev-vdW-DF2": -1.67, "RPBE": -0.07, "r²SCAN+rVV10 on a finer k-mesh": -2.15}, "agreement": "The slab's 3 methods with dispersion agree on the sign, and span 0.51 eV, or 23% of r²SCAN+rVV10's value. RPBE, without dispersion, has the same sign as r²SCAN+rVV10."}], "states": [{"state": "the path's start", "is": "a minimum", "energy_eV": -1.65, "lengths_Å": {"N110–N109": 1.49, "N110–Ti91": 2.12, "N109–Ti91": 2.99}, "bonded_neighbours_Å": {"Ti91": "N104 2.10, N110 2.12, N100 2.13, N78 2.14, N103 2.14, N101 2.16", "N109": "H117 1.02, C108 1.42, N110 1.49, Ti88 2.47", "N110": "N111 1.40, N109 1.49, Ti91 2.12"}, "bader_charges_e": {"Ti91": 1.92, "N109": -0.84, "N110": -0.38, "sum over the atoms from the gas": -0.96}, "work_function_eV": 3.1, "dipole_e_Å": -0.36, "other_bonds_since_the_reactants": "Ti79–N111 and Ti88–N109 formed"}, {"state": "the saddle", "is": "a saddle", "energy_eV": -1.38, "lengths_Å": {"N110–N109": 1.89, "N110–Ti91": 2.11, "N109–Ti91": 3.16}, "imaginary_wavenumber_per_cm": 385, "bonded_neighbours_Å": {"Ti91": "N103 2.11, N110 2.11, N100 2.12, N104 2.13, N78 2.14, N101 2.19", "N109": "H117 1.01, C108 1.41, Ti88 2.21", "N110": "N111 1.32, Ti91 2.11"}, "bader_charges_e": {"Ti91": 1.93, "N109": -1.0, "N110": -0.41, "sum over the atoms from the gas": -1.09}, "work_function_eV": 3.2, "dipole_e_Å": -0.42, "other_bonds_since_the_reactants": "Ti79–N111 and Ti88–N109 formed"}, {"state": "the path's end", "is": "a minimum", "energy_eV": -2.18, "lengths_Å": {"N110–N109": 2.69, "N110–Ti91": 1.9, "N109–Ti91": 3.51}, "bonded_neighbours_Å": {"Ti91": "N110 1.90, N103 2.09, N104 2.15, N100 2.15, N101 2.23, N78 2.24", "N109": "H117 1.03, C108 1.38, Ti88 2.04", "N110": "N111 1.29, Ti91 1.90"}, "bader_charges_e": {"Ti91": 1.92, "N109": -1.24, "N110": -0.6, "sum over the atoms from the gas": -1.47}, "moments_muB": {"cell": 0.29, "Ti91": 0.07, "N109": 0.02, "N110": 0.09}, "work_function_eV": 3.65, "dipole_e_Å": -0.71, "other_bonds_since_the_reactants": "Ti79–N111 and Ti88–N109 formed"}], "vibrations_at_its_top": {"method": "r²SCAN+rVV10, harmonic, with imaginary wavenumbers written as negative", "moving_atoms": "C6H5N3Ti", "zero_point_energy_less_the_reactants_eV": -0.08, "wavenumbers_per_cm": [3507, 3180, 3169, 3158, 3151, 1599, 1581, 1476, 1464, 1358, 1291, 1259, 1224, 1181, 1169, 1121, 1107, 1040, 972, 928, 883, 849, 836, 782, 750, 730, 710, 597, 579, 555, 505, 469, 432, 381, 338, 267, 249, 243, 210, 164, 131, 117, 63, 47, -388]}, "positions_Å": {"the saddle": "N78 7.46 5.80 10.26; Ti79 9.10 8.27 12.40; Ti88 5.00 7.45 12.39; Ti91 7.46 5.79 12.41; N100 5.39 5.37 12.38; N101 7.02 7.92 12.15; N103 7.87 3.72 12.39; N104 9.55 6.19 12.34; C105 7.44 10.99 16.02; C106 6.05 10.90 15.95; C107 5.44 9.76 15.43; C108 6.22 8.68 15.03; N109 5.75 7.47 14.46; N110 7.47 6.69 14.32; N111 8.25 7.75 14.39; C112 7.64 8.79 15.06; C113 8.24 9.94 15.57; H114 7.90 11.88 16.43; H115 5.44 11.73 16.30; H116 4.36 9.69 15.37; H117 5.43 6.82 15.17; H118 9.32 10.01 15.62", "the path's end": "N78 7.46 5.80 10.26; Ti79 9.11 8.27 12.43; Ti88 4.97 7.49 12.52; Ti91 7.49 5.76 12.50; N100 5.37 5.38 12.38; N101 7.00 7.91 12.18; N103 7.88 3.70 12.40; N104 9.58 6.20 12.28; C105 7.80 10.92 15.89; C106 6.42 11.08 15.71; C107 5.65 10.02 15.23; C108 6.20 8.76 14.93; N109 5.38 7.73 14.50; N110 7.74 6.47 14.25; N111 8.32 7.62 14.37; C112 7.64 8.66 15.02; C113 8.39 9.72 15.53; H114 8.39 11.72 16.30; H115 5.94 12.01 15.97; H116 4.57 10.12 15.15; H117 5.88 6.86 14.70; H118 9.46 9.58 15.61"}}, {"sort": "scission of its N–H bond at the face's N", "equation": "benzotriazole → C₆H₄N₃* + H*, by N–H scission, with the H going to the face's N", "reacting_bonds": {"where_the_path's_search_began": "with the molecule's H brought to an N atom bonded to five Ti, and its N to a Ti atom bonded to five N", "bonds_to_form": ["H117–N103"], "bonds_to_break": ["N109–H117"], "pairs_that_the_search_drew_together": ["N110–Ti91"]}, "outcome": "One saddle was found on the path.", "doubts": ["Some of these results are doubtful; see the notes after them."], "values": [{"quantity": "barrier, from the bound molecule to the highest saddle", "eV": {"r²SCAN+rVV10": 0.57, "optB88-vdW": 0.56, "rev-vdW-DF2": 0.47, "RPBE": 0.56, "r²SCAN+rVV10 on a finer k-mesh": 0.55}, "agreement": "The slab's 3 methods with dispersion span 0.10 eV, or 18% of r²SCAN+rVV10's value."}, {"quantity": "energy of the highest saddle, from the reactants apart", "eV": {"r²SCAN+rVV10": -1.08, "optB88-vdW": -0.97, "rev-vdW-DF2": -0.83, "RPBE": 0.78, "r²SCAN+rVV10 on a finer k-mesh": -1.08}, "agreement": "The slab's 3 methods with dispersion agree on the sign, and span 0.25 eV, or 23% of r²SCAN+rVV10's value. RPBE, without dispersion, has the opposite sign to r²SCAN+rVV10."}, {"quantity": "reaction energy with all the products on the surface, from the reactants apart", "eV": {"r²SCAN+rVV10": -1.62, "optB88-vdW": -1.52, "rev-vdW-DF2": -1.34, "RPBE": -0.05, "r²SCAN+rVV10 on a finer k-mesh": -1.63}, "agreement": "The slab's 3 methods with dispersion agree on the sign, and span 0.28 eV, or 17% of r²SCAN+rVV10's value. RPBE, without dispersion, has the same sign as r²SCAN+rVV10."}], "states": [{"state": "the saddle", "is": "a saddle", "energy_eV": -1.08, "lengths_Å": {"H117–N103": 1.37, "N109–H117": 1.27, "N110–Ti91": 2.2}, "angles_deg": {"N109–H117–N103": 158}, "imaginary_wavenumber_per_cm": 1450, "bonded_neighbours_Å": {"Ti91": "N101 2.04, N78 2.07, N100 2.08, N110 2.20, N104 2.20, N103 2.23", "N103": "Ti90 2.16, Ti81 2.16, Ti82 2.20, Ti91 2.23, Ti56 2.24", "N109": "H117 1.27, N110 1.36, C108 1.37", "N110": "N111 1.34, N109 1.36, Ti91 2.20", "H117": "N109 1.27"}, "bader_charges_e": {"Ti91": 1.88, "N103": -1.78, "N109": -0.8, "N110": -0.26, "H117": 0.48, "sum over the atoms from the gas": -0.47}, "work_function_eV": 3.12, "dipole_e_Å": -0.37, "other_bonds_since_the_reactants": "Ti79–N111 formed"}, {"state": "the path's end", "is": "a minimum", "energy_eV": -1.62, "lengths_Å": {"H117–N103": 1.04, "N109–H117": 2.17, "N110–Ti91": 2.25}, "bonded_neighbours_Å": {"Ti91": "N101 2.01, N78 2.08, N100 2.11, N104 2.17, N110 2.25, N103 2.27", "N103": "H117 1.04, Ti81 2.21, Ti90 2.21, Ti82 2.24, Ti91 2.27, Ti56 2.32", "N109": "N110 1.32, C108 1.36", "N110": "N109 1.32, N111 1.35, Ti91 2.25", "H117": "N103 1.04"}, "bader_charges_e": {"Ti91": 1.89, "N103": -1.72, "N109": -0.68, "N110": -0.24, "H117": 0.4, "sum over the atoms from the gas": -0.43}, "work_function_eV": 3.17, "dipole_e_Å": -0.4, "other_bonds_since_the_reactants": "Ti79–N111 formed"}], "notes_on_the_results": {"doubts": ["The single point of the path's start has a force of 0.12 eV/Å, where the run that made its structure had 0.01. That run had no spin, and the single point has moments."]}}], "other_sorts_that_were_searched": [{"sort": "scission of its N–H bond on the face's metal atoms", "equation": "benzotriazole → C₆H₄N₃* + H*, by N–H scission, on the face's metal atoms", "outcome": "The potential ranked it behind those above, so DFT didn't follow it."}, {"sort": "scission of one of its C–H bonds on the face's metal atoms", "equation": "benzotriazole → C₆H₄N₃* + H*, by C–H scission, on the face's metal atoms", "outcome": "The potential ranked it behind those above, so DFT didn't follow it."}, {"sort": "scission of one of its C–H bonds at the face's N", "equation": "benzotriazole → C₆H₄N₃* + H*, by C–H scission, with the H going to the face's N", "outcome": "The potential ranked it behind those above, so DFT didn't follow it."}], "rates": {"about": "Rates are by transition-state theory, from each named method's energies on r²SCAN+rVV10's structures, with a value for each temperature. The spread is the range of the methods' logarithms. rev-vdW-DF2 and optB88-vdW are close kin, so their agreement shows little. Gases are ideal, with their translation, rigid rotation, symmetry number and spin. Calculated vibrations are r²SCAN+rVV10's harmonic ones, of the whole molecule and of the surface's light atoms that it engages. A small imaginary one counts as real, and any under 50 cm⁻¹ is raised to that. Estimated vibrations come from a rule of ours, which turns a gas's rigid motions into soft vibrations and is fitted to calculated ones, so their prefactors are only typical ones. On 919 calculated states, most of them outside that fit, it misses the free energy's thermal part by 12% on average (about 13-fold in a rate at 280 °C), and by far more with bulky ligands, so it's shifted to match a like calculated state where there is one. Every site is taken to cover 0.2 nm², to match the calculated one, to ignore its neighbours and to trap each molecule that strikes it while it's empty. Desorption follows from that by detailed balance. “At once” marks a constant over kT/h, about 10¹³ s⁻¹, where this theory fails and no spread is given. A reaction's rate is how fast an unreacted site is converted for good, if that were its only reaction. A product can fall back until its by-product leaves, or until a further step uses it up, which is assumed to take a second. Only the time that a site spends unreacted is counted, so a rate can exceed that step's. The rate includes the wait for a molecule, so it can't exceed the collisions, and methods that all reach that limit may still differ on the barrier. Tunnelling, other conformers and a weakly bound molecule's free gliding are left out, so the spread isn't the whole error. These are single steps on an ideal face, and not rates of growth.", "celsius": [150, 250, 350, 450], "gas_pressure_Pa": 10, "log10_collisions_with_a_site_per_second": [4.4, 4.3, 4.3, 4.3], "the_whole_molecule": {"vibrations": "calculated", "entropy_of_adsorption_J_per_mol_K_at_250_C_and_1_bar": -193, "desorption": {"log10_prefactor_per_second_at_250_C": 18.2, "arrhenius_activation_energy_eV_at_250_C": {"r²SCAN+rVV10": 1.59, "rev-vdW-DF2": 1.25, "optB88-vdW": 1.47}, "log10_rate_constant_per_second": {"r²SCAN+rVV10": [-0.8, 2.8, 5.3, 7.0], "rev-vdW-DF2": [3.3, 6.2, 8.1, 9.4], "optB88-vdW": [0.6, 4.0, 6.2, 7.8], "spread": [4.1, 3.4, 2.8, 2.4]}}, "log10_share_of_sites_taken_if_it_did_not_react": {"r²SCAN+rVV10": [0.0, 0.0, -1.0, -2.8], "rev-vdW-DF2": [0.0, -1.8, -3.8, -5.2], "optB88-vdW": [0.0, -0.2, -2.0, -3.6], "spread": [0.0, 1.8, 2.8, 2.4]}}, "reactions": [{"equation": "benzotriazole → C₆H₅N₃*, with its ring open", "note": "By r²SCAN+rVV10 at 350 °C its product mostly falls back, so its rate rests on the assumed further step, and would be higher if that is quicker.", "vibrations": "calculated", "over_its_transition_state_from_the_bound_molecule": {"log10_prefactor_per_second_at_250_C": 13.2, "arrhenius_activation_energy_eV_at_250_C": {"r²SCAN+rVV10": 0.24, "rev-vdW-DF2": 0.23, "optB88-vdW": 0.18}, "log10_rate_constant_per_second": {"r²SCAN+rVV10": [10.3, 10.9, 11.2, 11.5], "rev-vdW-DF2": [10.4, 10.9, 11.3, 11.6], "optB88-vdW": [11.0, 11.4, 11.7, 11.9], "spread": [0.7, 0.5, 0.5, 0.4]}}, "log10_reverse_rate_constant_per_second": {"r²SCAN+rVV10": [3.4, 5.3, 6.5, 7.4], "rev-vdW-DF2": [5.5, 7.0, 7.9, 8.7], "optB88-vdW": [4.9, 6.4, 7.5, 8.3], "spread": [2.1, 1.7, 1.4, 1.3]}}, {"equation": "benzotriazole → C₆H₄N₃* + H*, by N–H scission, with the H going to the face's N", "note": "By r²SCAN+rVV10 at 150 °C its product mostly falls back, so its rate rests on the assumed further step, and would be higher if that is quicker.", "vibrations": "calculated and estimated", "over_its_transition_state_from_the_bound_molecule": {"log10_prefactor_per_second_at_250_C": 13.2, "log10_rate_constant_per_second": {"r²SCAN+rVV10": [7.4, 8.5, 9.2, 9.8], "rev-vdW-DF2": [8.6, 9.5, 10.1, 10.5], "optB88-vdW": [7.5, 8.6, 9.3, 9.9], "spread": [1.2, 1.0, 0.9, 0.7]}}}]}, "run_times": ["placing of the adsorbate's starts, by geometry alone: 4 s on 4 vCPUs (AMD EPYC).", "relaxations with a learned potential, and not DFT, 2 runs (118 atoms): 2 to 22 s each on one shared H100.", "anneals by molecular dynamics, and relaxations with a learned potential, and not DFT, 3 runs (118 atoms): 36 to 61 s each on one shared H100.", "search for poses with the learned potential PET-MAD-S 1.6.0 and D3 (118 atoms): 1,732 s on 16 vCPUs (AMD EPYC).", "r²SCAN+rVV10 relaxation, with the learned potential PET-MAD choosing the steps, 8 runs (104 to 118 atoms): 129 to 755 s each on 16 vCPUs (AMD EPYC).", "r²SCAN+rVV10 single point, with a search for lower electronic states, 9 runs (104 to 118 atoms): 693 to 2,047 s each on 16 vCPUs (AMD EPYC).", "r²SCAN+rVV10 relaxation of a molecule in the DFT code, with the learned potential PET-MAD choosing the steps (14 atoms): 21 s on 8 vCPUs (AMD EPYC).", "r²SCAN+rVV10 single point of a molecule in the DFT code, with a search for lower electronic states, 2 runs (14 atoms): 35 to 78 s each on 8 vCPUs (AMD EPYC).", "search for the step's paths with the learned potential PET-MAD and D3(BJ), 5 runs (118 atoms): 1,085 to 4,606 s each on 16 vCPUs (AMD EPYC, Intel Xeon).", "r²SCAN+rVV10 search for saddles and their ends in the DFT code, with the learned potential PET-MAD choosing the steps, 2 runs (118 atoms): 3,094 to 5,372 s each on 16 vCPUs (AMD EPYC).", "rev-vdW-DF2 single point of a molecule in the DFT code, with a search for lower electronic states (14 atoms): 18 s on 8 vCPUs (AMD EPYC).", "optB88-vdW single point of a molecule in the DFT code, with a search for lower electronic states (14 atoms): 21 s on 8 vCPUs (AMD EPYC).", "RPBE single point of a molecule in the DFT code, with a search for lower electronic states (14 atoms): 9 s on 8 vCPUs (AMD EPYC).", "rev-vdW-DF2 single point, with a search for lower electronic states (104 atoms): 355 s on 16 vCPUs (AMD EPYC).", "optB88-vdW single point, with a search for lower electronic states (104 atoms): 550 s on 16 vCPUs (Intel Xeon).", "RPBE single point, with a search for lower electronic states (104 atoms): 293 s on 16 vCPUs (AMD EPYC).", "r²SCAN+rVV10 single point, with a search for lower electronic states (104 atoms): 806 s on 60 vCPUs (Intel Xeon).", "rev-vdW-DF2 single points on 3 structures in the DFT code, with a search for lower electronic states, 2 runs (118 atoms): 867 to 1,137 s each on 32 vCPUs (AMD EPYC).", "optB88-vdW single points on 3 structures in the DFT code, with a search for lower electronic states, 2 runs (118 atoms): 913 to 1,004 s each on 32 vCPUs (AMD EPYC, Intel Xeon).", "RPBE single points on 3 structures in the DFT code, with a search for lower electronic states, 2 runs (118 atoms): 831 to 1,012 s each on 32 vCPUs (AMD EPYC).", "r²SCAN+rVV10 single points on 3 structures in the DFT code, with a search for lower electronic states, 2 runs (118 atoms): 2,226 to 5,204 s each on 60 vCPUs (AMD EPYC, Intel Xeon).", "r²SCAN+rVV10 force constants by finite differences in the DFT code, 5 runs (104 to 118 atoms): 391 to 6,860 s each on 16 vCPUs (AMD EPYC).", "r²SCAN+rVV10 force constants by finite differences in the DFT code (14 atoms): 409 s on 8 vCPUs (AMD EPYC)."]}